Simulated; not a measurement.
{"formula": "MnFeSiO4", "space_group": "Pnma", "property": "electric field gradients and quadrupole couplings", "method": {"name": "r²SCAN+U (U = 1.7 eV on Mn and 2.5 eV on Fe)", "program": "dft", "known_error": "In our tests on 74 crystals, none a known magnet or with a U, 83 quadrupole couplings lay typically 10% from the measured ones, but small ones can be far off, and in four salts with nearly degenerate d orbitals Fe's Mössbauer splittings were mostly 1.6 to 3 times too large."}, "notes": ["The gradients are for atoms at rest. Vzz is the tensor's principal value of largest size. A coupling is the size of eQVzz/h, for the isotope's tabulated quadrupole moment Q (Stone, IAEA, INDC(NDS)-0833, 2021). A site's number counts its element's sites in the structure's order.", "The gradients are those of the magnetic state, whose order, uneven filling of the orbitals or slight distortion can give a site a gradient or an asymmetry that the structure's symmetry forbids. Where it makes a site's atoms differ, the largest is given. An NQR line leaves out the hyperfine field of that order, which would split it.", "The remaining notes are on the crystal's structure and ground state.", "In our tests on oxides, the gap in r²SCAN with a U missed measured ones by 0.5 eV on average, and was about as often too wide as too narrow.", "r²SCAN+U can choose the wrong magnetic order, or give one to a crystal that really has none."], "caution": "Some of these results are doubtful; see the notes after them.", "structure": {"cell": {"a": 10.438, "b": 6.2, "c": 4.881}, "sites": [["Mn", "4a", 0, 0, 0], ["Fe", "4c", 0.2184, 0.25, 0.4817], ["Si", "4c", 0.3998, 0.25, 0.9311], ["O", "4c", 0.0451, 0.25, 0.7062], ["O", "4c", 0.4048, 0.25, 0.2627], ["O", "8d", 0.1686, 0.5387, 0.2912]], "relaxed_in": "r²SCAN+U (U = 1.7 eV on Mn and 2.5 eV on Fe)", "starting_structure": "a calculated one from the Materials Project"}, "values": {"sites": {"Mn": {"Vzz_1e21_V_per_m2": 4.68, "asymmetry": 0.49, "Vzz_axis": "at 72° to its shortest bond (to O)", "isotope": "55Mn", "quadrupole_coupling_size_MHz": 37.4, "highest_NQR_line_MHz": 10.8}, "Fe": {"Vzz_1e21_V_per_m2": 17.2, "asymmetry": 0.42}, "Si": {"Vzz_1e21_V_per_m2": 1.49, "asymmetry": 0.98}, "O1": {"Vzz_1e21_V_per_m2": 3.21, "asymmetry": 0.82, "isotope": "17O", "quadrupole_coupling_size_MHz": 1.99, "highest_NQR_line_MHz": 0.542}, "O2": {"Vzz_1e21_V_per_m2": 4.33, "asymmetry": 0.28, "isotope": "17O", "quadrupole_coupling_size_MHz": 2.68, "highest_NQR_line_MHz": 0.791}, "O3": {"Vzz_1e21_V_per_m2": 3.78, "asymmetry": 0.52, "isotope": "17O", "quadrupole_coupling_size_MHz": 2.34, "highest_NQR_line_MHz": 0.67}}}, "ground_state": {"method": "r²SCAN+U", "program": "dft", "energy_above_hull_meV_per_atom": 8, "magnetic_order": "antiferromagnetic"}, "notes_on_the_results": {"notes": ["By Löwdin's projections, Mn's d orbitals hold 5.24 electrons, and dxy + dx²−y² − (dxz + dyz)/2 − dz² is +0.03, with z along the axis of Vzz. These counts move charge from anions to cations, so they compare only between sites with like neighbours, and to about 0.03 electron. A positive imbalance makes Vzz more positive, but uneven p orbitals, which aren't counted, often outweigh it.", "Where the asymmetry is near 1, Vzz's sign and axis say little.", "The remaining notes are on the crystal's structure and ground state.", "The electrons with a U may settle in several states, and this is the lowest that a search found in this cell."]}, "run_times": {"this_property": ["r²SCAN+U single point with electric field gradients (28 atoms, 120 k-points, spin-polarised): 41 s on 16 vCPUs (AMD EPYC).", "r²SCAN+U single point (28 atoms, 120 k-points, spin-polarised): 50 s on 16 vCPUs (AMD EPYC).", "Together these used 24 vCPU-minutes."]}}